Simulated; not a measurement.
{"formula": "Ca5TeSe4", "space_group": "I4/m", "property": "relaxed structure and formation energy", "method": {"name": "r²SCAN+rVV10", "program": "dft", "known_error": "On compounds with a large volume per atom in our tests, it missed measured formation enthalpies by 0.06 eV per atom and volumes by 1.7% on average. Its competing phases and elements may have used one too. Put on one zero, their energies agreed within 0.13 meV per atom in nine of ten, but about one magnetic run in fifty ended in another state."}, "notes": ["A learned potential took the relaxation's first steps, and DFT finished it. No distortion of lower symmetry was looked for, except any that an order of spins or orbitals brings, so the crystal may be unstable against one.", "The values with spin–orbit coupling rest on a further run, with no atom moved. All the others leave it out.", "The hull is built from a list of measured and predicted phases of these elements, in the same method. Most of those were relaxed by a learned potential and then loosely by DFT, which in a few left the potential's cell as it was.", "A label such as Ca1 counts that element's sites, in the structure's order.", "The formation energy is relative to fcc Ca, trigonal Te and trigonal Se.", "Our list of phases has no other structure of this formula, so none was compared.", "The gap in r²SCAN+rVV10 is typically 20 to 30% too narrow, by our tests.", "With spin–orbit coupling a gap in r²SCAN+rVV10 is usually too narrow, so it needn't be nearer the real one than the gap without."], "structure": {"cell": {"a": 9.48, "c": 6.014}, "sites": [["Ca", "2a", 0, 0, 0], ["Ca", "8h", 0.1897, 0.3952, 0], ["Te", "2b", 0, 0, 0.5], ["Se", "8h", 0.1026, 0.6991, 0]], "relaxed_in": "r²SCAN+rVV10", "before_relaxation": {"source": "a calculated one from the Alexandria database", "space_group": "I4/m", "cell": {"a": 9.565, "c": 6.069}, "sites": [["Ca", "2a", 0, 0, 0], ["Ca", "8h", 0.1896, 0.3949, 0], ["Te", "2b", 0, 0, 0.5], ["Se", "8h", 0.1025, 0.699, 0]]}}, "values": {"formation_energy_eV_per_atom": -2.234, "energy_above_hull_meV_per_atom": 20, "cohesive_energy_eV_per_atom": 4.67, "band_gap_eV": 2.29, "gap_is_direct": false, "least_direct_gap_eV": 2.79, "density_g_per_cm3": 3.96, "volume_Å3_per_atom": 27.03, "magnetic_order": "none", "formation_energy_with_spin_orbit_eV_per_atom": -2.231, "band_gap_with_spin_orbit_eV": 2.12, "least_direct_gap_with_spin_orbit_eV": 2.62, "dimensions_of_bonding": 3, "is_polar": false, "nearest_neighbours_Å": {"Ca–Se": 2.91, "Ca–Te": 3.01}, "neighbours": {"Ca1": "2 Te at 3.01 Å and 4 Se at 3.01 Å [CaTe₂Se₄ octahedron]", "Ca2": "5 Se at 2.91 to 3.01 Å and 1 Te at 3.10 Å [CaSe₅Te octahedron]", "Te": "6 Ca (2 at 3.01 and 4 at 3.10 Å)", "Se": "6 Ca at 2.91 to 3.01 Å"}, "lowest_mixture_of_other_formulas": [{"formula": "CaSe", "space_group": "Fm-3m", "share_of_atoms": 0.8, "formation_energy_eV_per_atom": -2.337, "structure_is_from": "the Materials Project"}, {"formula": "CaTe", "space_group": "Fm-3m", "share_of_atoms": 0.2, "formation_energy_eV_per_atom": -1.927, "structure_is_from": "the Materials Project"}], "energy_above_that_mixture_meV_per_atom": 20}, "notes_on_the_results": {"notes": ["Through its 2 Te and 4 Se, Ca1 shares edges with 12 Ca, and corners with 6 Ca (Ca–Se/Te–Ca 177 to 180°). Through its 1 Te and 5 Se, Ca2 shares edges with 12 Ca, and corners with 6 Ca (Ca–Se/Te–Ca 177 to 180°).", "The relaxed crystal is itself among the listed phases, one from Alexandria.", "No moments survive from a start with parallel spins.", "The band gap is indirect, from Γ to the zone-boundary point k = (0.5, 0.5, 0). The least direct gap lies at a point near k = (0.48, 0.28, 0). Here k is in the reciprocal axes of the conventional cell."]}, "run_times": {"relaxation_and_ground_state": ["The learned potential PET-MAD, first guess at the structure, which DFT may not use (10 atoms): 12 s on 4 vCPUs (AMD EPYC).", "r²SCAN+rVV10 single point, 3 runs (10 atoms): from 11 s (32 k-points, spin-polarised) to 39 s (160 k-points) on 4 vCPUs (AMD EPYC), summing to 61 s.", "r²SCAN+rVV10 relaxation (10 atoms, 32 k-points, 5 steps): 12 s on 4 vCPUs (AMD EPYC).", "r²SCAN+rVV10 single point with band energies, 4 runs (10 atoms, 32 k-points): from 17 s (bands at 30 k-points) to 20 s (bands at 45 k-points) on 4 vCPUs (AMD EPYC), summing to 74 s.", "r²SCAN+rVV10+SOC single point with band energies, 2 runs (10 atoms, 32 k-points): 11 s (bands at 10 k-points) and 12 s (with a search for the band edges over many further k-points) on 16 vCPUs (AMD EPYC).", "Together these used 17 vCPU-minutes."]}}